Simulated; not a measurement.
{"formula": "Mg2CrSbO6", "space_group": "P2_1/m", "property": "magnetic ground state among collinear orders", "method": {"name": "r²SCAN+U (U = 1 eV on Cr)", "program": "dft", "known_error": "On oxides and halides with a U in our tests, it told rightly whether a magnet has a net moment or is an antiferromagnet in 158 of 184, missed measured ordered moments by 0.3 μB on average, and gave an order to 10 of 11 that really have none. Its competing phases and elements may have used one too. Put on one zero, their energies agreed within 0.13 meV per atom in nine of ten, but about one magnetic run in fifty ended in another state."}, "notes": ["The moments are spins alone, and a site's is that within a sphere whose radius is about 0.4 of its atom's shortest bond.", "The values with spin–orbit coupling rest on a further run, with no atom moved and the spins started along c. All the others leave it out.", "In our tests on oxides, the gap in r²SCAN with a U missed measured ones by 0.5 eV on average, and was about as often too wide as too narrow."], "caution": "Some of these results are doubtful; see the notes after them.", "structure": {"cell": {"a": 5.098, "b": 7.53, "c": 5.301, "beta": 90.35}, "sites": [["Mg", "2e", 0.0186, 0.25, 0.5722], ["Mg", "2e", 0.5006, 0.25, 0.0398], ["Cr", "2a", 0, 0, 0], ["Sb", "2d", 0.5, 0, 0.5], ["O", "2e", 0.6373, 0.25, 0.4308], ["O", "2e", 0.8746, 0.25, 0.9313], ["O", "4f", 0.1829, 0.0696, 0.3184], ["O", "4f", 0.3226, 0.0695, 0.8105]], "relaxed_in": "r²SCAN+U (U = 1 eV on Cr)", "starting_structure": "a calculated one from the Alexandria database"}, "values": {"magnetic_order": "ferromagnetic", "kind_of_order_is_decided_in_this_method": false, "net_moment_μB_per_formula_unit": 3.0, "magnetisation_T": 0.34, "site_moments_μB": {"Cr": 2.45}, "with_spin_orbit": {"sizes_of_spin_moments_μB": {"Cr": 2.45}, "net_spin_moment_μB_per_formula_unit": 3.0}, "without_it_on_the_same_k_points": {"sizes_of_spin_moments_μB": {"Cr": 2.45}, "net_spin_moment_μB_per_formula_unit": 3.0}, "list_of_orders": [{"order": "parallel spins", "energy_meV_per_magnetic_atom": 0}, {"order": "spins opposed in none of the Cr–Cr pairs at 3.76 Å, all at 5.10 Å, none at 5.30 Å and all at 7.33 Å", "energy_meV_per_magnetic_atom": 0.1}, {"order": "spins opposed in none of the Cr–Cr pairs at 3.76 Å, half at 5.10 Å, half at 5.30 Å and all at 7.33 Å", "energy_meV_per_magnetic_atom": 0.5}, {"order": "spins opposed in none of the Cr–Cr pairs at 3.76 Å, half at 5.10 Å, half at 5.30 Å and none at 7.33 Å", "energy_meV_per_magnetic_atom": 0.5}, {"order": "spins opposed in all of the Cr–Cr pairs at 3.76 Å, none at 5.10 Å, none at 5.30 Å and none at 7.33 Å", "energy_meV_per_magnetic_atom": 4.5}]}, "ground_state": {"method": "r²SCAN+U", "program": "dft", "energy_above_hull_meV_per_atom": 92}, "notes_on_the_results": {"notes": ["By their coarse meshes of k-points, the list's energies can be several meV off.", "The magnetic order is undecided, since the lowest states are too close to rank with confidence. One of them has opposed spins and no net moment, and the values are for another.", "This is the lowest state found from 16 collinear starts. The list's distances and energies, per Cr, are from rougher runs with fewer k-points, on the structure relaxed from parallel spins. With the full k-points, and relaxed only where that promised a gain, the best other state lies 0.1 meV per Cr higher. In the rougher runs, an opposed order at +2.6 meV per Cr has a gap in r²SCAN+U that is 0.15 eV wider than parallel spins'. The list leaves out further states, from +0.8 up."]}}